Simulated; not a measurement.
{"formula": "YCrB4", "space_group": "Pbam", "property": "orbital make-up of the electronic states", "method": {"name": "r²SCAN, with Löwdin's projections of the states", "program": "our DFT code", "known_error": "In our tests on 61 crystals, our DFT code and VASP agreed within 0.05 eV on a centre and 1 point on a share nine times in ten, but another choice of orbitals often changes a share by 10 to 60% of itself, and typically moves a centre by 0.1 eV, or by 0.3 for an early metal's d and 0.7 for a metal's p."}, "notes": ["Our DFT code projects the states on free atoms' orbitals, made orthogonal by Löwdin's method, and our own script averages over energy, so counts and shares are approximate.", "A shell's centre is the mean energy of the middle 80% of its filled states, over all its element's atoms, and its marks are the means around their 10% and 90% points. Its count includes its share of the bonds, so a formally empty shell has one too.", "Energies are from the Fermi level, and states are counted down to −17 eV. A shell may have gaps between its marks, so its centre is a mean and needn't be a level. Weight in a distant band can pull a mark far out, and the centre too.", "Densities of states are of both spins, and are converged to about 5%, except beside narrow peaks and in dips. Those at the Fermi level are averaged over about 0.1 eV, so beside a steep edge they take in its tail.", "The rest of the states lies in shells that aren't named, such as most elements' outer s, or in no orbital, as between the atoms. Most metals' empty p shells aren't projected on, so their neighbours' counts and shares take in part of that weight.", "The d shell of Y is wide enough to take in part of the neighbours' states, so its weight in the filled states and at the Fermi level can be too high.", "The remaining notes are on the crystal's structure and ground state.", "r²SCAN can give a metal moments that are too large, or that the real one lacks, and can choose the wrong order."], "values": {"filled_shells": {"Y 4d": {"electrons_per_atom": 2.0, "centre_eV": -3.98, "lower_mark_eV": -9.6, "upper_mark_eV": -1.0}, "Cr 3d": {"electrons_per_atom": 4.9, "centre_eV": -2.62, "lower_mark_eV": -6.3, "upper_mark_eV": -1.0}, "B 2p": {"electrons_per_atom": 2.5, "centre_eV": -4.39, "lower_mark_eV": -9.2, "upper_mark_eV": -1.8}}, "states_at_the_fermi_level_per_eV_per_atom": 0.039, "mean_states_per_eV_per_atom_in_ranges_from_the_fermi_level": {"−1.5 to 0 eV": 0.24, "−0.3 to 0 eV": 0.075, "0 to 0.3 eV": 0.055, "0 to 1.5 eV": 0.33}, "shares_at_the_fermi_level_percent": {"Cr 3d": 41, "Y 4d": 35, "B 2p": 19, "the rest": 5}, "states_at_the_fermi_level_per_eV_per_atom_of_its_element": {"Y 4d": 0.082, "Cr 3d": 0.096, "B 2p": 0.011}}, "structure": {"cell": {"a": 5.942, "b": 11.489, "c": 3.458}, "sites": [["Y", "4g", 0.1239, 0.1512, 0], ["Cr", "4g", 0.1262, 0.4173, 0], ["B", "4h", 0.0251, 0.691, 0.5], ["B", "4h", 0.113, 0.5465, 0.5], ["B", "4h", 0.1377, 0.9678, 0.5], ["B", "4h", 0.2179, 0.8155, 0.5]], "relaxed_in": "r²SCAN", "starting_structure": "a measured one from the Crystallography Open Database"}, "ground_state": {"method": "r²SCAN", "program": "our DFT code", "energy_above_hull_meV_per_atom": 0, "magnetic_order": "antiferromagnetic"}, "notes_on_the_results": {"notes": ["Within 1.5 eV of the Fermi level the density of states, per eV and atom and averaged over about 0.1 eV, is highest (0.64) at +1.45 eV. Within 1.5 eV of the Fermi level it is lowest (0.034) at +0.05 eV."]}, "run_times": {"this_property": ["Our DFT code, r²SCAN single point with density of states (24 atoms, 180 k-points, 1,254-point k-mesh for the density of states, spin-polarised): 4.4 min on 16 vCPUs (Intel Xeon)."]}}